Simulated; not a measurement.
{"formula": "SrCuInS3", "space_group": "P2_1/m", "property": "point defect", "of": {"defect": "Sr on In's site"}, "method": {"name": "r²SCAN supercell at one k-point, searched from several starting structures in PBEsol, corrected for its size, and set against HSE06's band edges", "program": "VASP 6.6.1, with our DFT code for the band edges and the permittivity, and pydefect 0.10.1 for the correction"}, "notes": ["Charges from +1 to −1 were calculated, in a supercell of 48 atoms whose images lie 10.2 Å apart. There, at one mean-value k-point, away from Γ, VASP relaxed eight defect structures with PBEsol, and then, with r²SCAN, the best at each charge that the defect held. A relaxation stops, often at its first step in the second functional, once it is predicted to gain under 4 meV more in the first or 8 meV in the second, and that gain is counted. One that runs out of steps may have up to 50 meV left. The size correction (after Kumagai and Oba) uses a static permittivity of 12 to 21 by axis.", "Only the nearest neighbours are listed, so longer bonds may be left out.", "The remaining notes are on the crystal's structure and ground state.", "r²SCAN puts Cu's and Ag's filled d levels too high, so such a compound's gap is typically 0.6 to 1.1 eV too narrow, and can close."], "caution": "Some of these results are doubtful; see the notes after them.", "values": {"host_band_gap_eV": 1.67, "stable_charges": [0, -1], "further_charges_may_be_stable": true, "transition_levels": [{"charges": "0/-1", "above_valence_band_eV": null, "below_conduction_band_eV": null}], "formation_energy_with_fermi_level_at_valence_band_top_eV": {"0": null, "-1": 1.0}, "formation_energy_with_fermi_level_in_mid_gap_eV": 0.17, "growth_for_these_energies": {"favours_the_defect": "most", "chemical_potentials_from_elements_at_0_K_eV": {"Sr": -4.33, "In": -1.31}, "in_equilibrium_with": ["the phases into which the crystal would decompose, in its place", "solid SrS from the Materials Project", "solid CuInS₂ from the Materials Project", "solid Cu₂InS₃ from Alexandria"]}, "opposite_growth": {"chemical_potentials_from_elements_at_0_K_eV": {"Sr": -3.93, "In": -0.56}, "in_equilibrium_with": ["the phases into which the crystal would decompose, in its place", "elemental Cu", "solid SrS from the Materials Project", "solid CuInS₂ from the Materials Project", "solid SrIn₂S₄ from the Materials Project"], "adds_to_formation_energy_eV": 0.35}}, "structure": {"cell": {"a": 8.117, "b": 3.914, "c": 8.478, "beta": 104.28}, "sites": [["Sr", "2e", 0.1881, 0.25, 0.2435], ["Cu", "2e", 0.0696, 0.25, 0.5795], ["In", "2e", 0.667, 0.25, 0.1561], ["S", "2e", 0.1117, 0.25, 0.8631], ["S", "2e", 0.56, 0.25, 0.8422], ["S", "2e", 0.7754, 0.25, 0.4702]], "relaxed_in": "r²SCAN", "starting_structure": "a calculated one from the Open Quantum Materials Database"}, "ground_state": {"method": "r²SCAN", "program": "our DFT code", "energy_above_hull_meV_per_atom": 48, "magnetic_order": "none"}, "notes_on_the_results": {"notes": ["Aligned by the mean electrostatic potential, HSE06's valence-band top lies 0.66 eV below r²SCAN's, and its conduction-band bottom 0.01 eV above r²SCAN's, whose gap is 1.00 eV with the supercell's settings. Unless it is said below, a deep level stays put while those edges move, so its depth changes by that edge's shift.", "The level (0/−1) isn't settled: at a charge of 0, the search for a trapped hole found only one that has at most a quarter of its orbital on any one atom, and whose depth this method can't give. It isn't known whether the defect can turn positive.", "At a charge of −1, it has 6 S at 2.84 to 2.90 Å and 2 Cu at 3.24 Å, where In had 6 S at 2.59 to 2.69 Å and 2 Cu at 3.33 Å.", "These energies put the crystal 48 meV per atom above its competing phases of other formulas, so it is taken as level with them, which narrows the chemical potentials' range or fixes them.", "These further numbers aren't settled. At a charge of 0 the search for a trapped hole found one that is bound by 0.13 eV, but only 20% of it lies on its leading atom. The distortion that traps the hole costs 0.25 eV, so that its light would peak at 1.28 eV.", "These numbers aren't settled, and are only for information. With the Fermi level at the valence-band top, the formation energy came out at 0.93 eV or less at a charge of 0. A bound isn't a run's energy, but that of the next charge with a weakly bound carrier added.", "With the Fermi level less than 0.66 eV below the conduction-band bottom its energy is below zero, so it would form until it had pushed the Fermi level back."], "on_the_method": {"known_error": "This sort of defect wasn't checked systematically, but donors' levels deeper than 0.1 eV were 0.4 eV from measured ones on average, and anion vacancies' 0.6 eV; formation energies were 0.5 eV off for Schottky and Frenkel pairs, nearly all in halides, and a like calculation of neutral oxygen vacancies was 0.8 eV off."}}, "run_times": {"this_property": ["Our DFT code, r²SCAN single point (12 atoms, 36 k-points): 11 s on 4 vCPUs (Intel Xeon).", "Our DFT code, HSE06 single point with band energies (12 atoms, 70 k-points, bands at 1 k-point): 97 s on 16 vCPUs (AMD EPYC).", "Our DFT code, r²SCAN single point with band energies (12 atoms, 72 k-points, bands at 4 k-points): 20 s on 4 vCPUs (Intel Xeon).", "Our DFT code, r²SCAN DFPT Γ-point phonons, permittivity and Born charges with their ground state (12 atoms, 80 k-points, further k-points of its own for the field's response): 91 s on 16 vCPUs (Intel Xeon).", "pydefect, finite-size charge corrections, 11 runs: 2 to 3 s each on 4 vCPUs, summing to 25 s.", "Its runs, timed or not, include those on the perfect crystal, and any on an element, but not those behind its hull of competing phases."]}}